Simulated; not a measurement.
{"film": "amorphous Nb₂O₅", "guest": "Re", "method": "Plane-wave PAW DFT in our DFT code, at Γ, in fixed periodic cells with one added atom of the guest. Many starts were proposed by a learned potential, and r²SCAN found every structure here, with a cutoff of 330 eV, coarse grids and a held total spin. Energies are single points at those structures, with a free spin and the program's search for lower electronic states, in r²SCAN, r²SCAN+rVV10 and PBEsol at 570 eV, and in HSE06 and DD-PBE0 at 510 eV. (The cutoffs are smooth, and the program's warnings quote their upper ends, 10% higher.) Another method may prefer another site, spin or path than r²SCAN's. DD-PBE0 is PBE0 with 1/ε∞ of exact exchange, here 0.21. A full shell with a wide gap was tested for a magnetic state only in r²SCAN. There is no spin–orbit coupling, and no thermal or zero-point term. A cell's highest filled and lowest empty Kohn–Sham levels are given where they lie at the guest, shifted for its images, which can put them outside the gap.", "cells": "The film is modelled by 6 periodic cells, with no surface, which were chosen from 8 for a low energy and a wide gap. First the learned potential PET-MAD-S 1.6 quenched them from the melt at a median rate of about 60 K/ps, with springs to keep hot anions from pairing. r²SCAN, in an earlier build of our DFT code, then aged each by keeping whichever of over 100 local disturbances lowered it, and r²SCAN+rVV10 relaxed it to zero stress. This record uses 2 of them.", "check_against_measurements": "We found no measured energy of solution or charge level to check these against. Ten ions' bonds in silica, two silicate glasses and As₂Se₃ were a mean of 3.7% from those in X-ray absorption, and mostly too long, which missed our mark of 3%. The measured ions have compensating charges nearby, which these lack, and six are in a glass of another composition.", "known_errors": "Cells scatter by a median 0.14 eV, and in 10 trials another seed's first search moved the stablest energy by a mean of 0.15 eV (each about 6% of a typical one), and at worst by 0.65 eV. In cells four times as large, 9 energies at charge +1 moved by a mean of 0.02 eV (about 1%), 16 at +2 by 0.10 eV (2%), and 10 at higher charges by 0.25 eV (5%), and at worst by 0.53 eV. About a tenth of charged sites have a potential that is centred away from the guest, and can be further off. VASP's r²SCAN, at the same structures, differed from 21 energies of solution by a mean of 0.04 eV (1.5%). A search twice as hard found a site over 0.1 eV lower for 16 of 81 charges, and ended that much higher for 3. Real films have rarer and deeper sites, and other defects, than a few small cells do, and their density may differ.", "film_alone": {"atoms_in_a_cell": {"Nb": 30, "O": 75}, "density_g_per_cm3": 4.68, "r²SCAN_permittivity_at_Γ_as_a_median_of_three_cells": {"static": 28.26, "optical": 4.8}, "gap_at_Γ_eV": {"r²SCAN": 3.12, "r²SCAN+rVV10": 3.12, "PBEsol": 2.72, "HSE06": 4.12, "DD-PBE0": 4.53}}, "definitions": "An energy of solution is that of moving one atom from its own crystal (hcp Re, relaxed in each semilocal method on a dense mesh), or from the vacuum, to the lowest site found in a cell. Any electrons go to or from the middle of that method's gap. A real contact sets another Fermi level, and each eV higher adds the charge × 1 eV, so a negative energy needn't mean that the metal dissolves. A charge is the whole cell's, and needn't be the guest's oxidation state. Its images are corrected by Kumagai and Oba's scheme. Charges from 0 to +6 were tried. A learned potential relaxed over 100 starts in a cell, in its voids and its bonds, and at each charge r²SCAN relaxed the lowest few and some others. In cell 1 r²SCAN also started from low sites found there for Sb, Au and W. In cell 2 r²SCAN also started from low sites found there for W and Bi. The guest replaces no atom, so a slow reaction with the film could end lower. A charge has values only if r²SCAN leaves no loose electron, hole or spin in the film in at least half of the cells, though the film's own bonds may take up or give a pair of electrons. A level under 0 or over the gap lies in a band. Two of the film's atoms count as bonded up to 0.33 Å over their covalent radii's sum, unless both are Si, Ge, B or P and they share two or more N, O or C neighbours. A bond is listed as broken or made only if their distance also changes by over 0.5 Å, and a metal's contacts with metals, Si or Ge aren't listed.", "stablest_charge_at_mid-gap": {"r²SCAN": "+6", "r²SCAN+rVV10": "+6", "PBEsol": "+6", "HSE06": "+6", "DD-PBE0": "+6"}, "its_mean_energy_of_solution_eV": {"from_its_crystal": {"r²SCAN": -3.8, "r²SCAN+rVV10": -3.8, "PBEsol": -3.07}, "from_the_free_atom": {"r²SCAN": -11.3, "r²SCAN+rVV10": -11.76, "PBEsol": -11.85, "HSE06": -11.71, "DD-PBE0": -11.58}}, "references'_moments_μB": {"the_free_atom": 5.0}, "mean_charge_levels_over_the_valence_edge_eV": {"r²SCAN": {"+6/+5": 2.32, "+5/+2": 2.45, "+2/+1": 2.7, "+1/0": 2.86}, "r²SCAN+rVV10": {"+6/+5": 2.31, "+5/+2": 2.44, "+2/+1": 2.69, "+1/0": 2.84}, "PBEsol": {"+6/+2": 2.08, "+2/+1": 2.28, "+1/0": 2.63}, "HSE06": {"+6/+5": 2.93, "+5/+2": 3.17, "+2/+1": 3.54, "+1/0": 3.57}, "DD-PBE0": {"+6/+5": 3.12, "+5/+2": 3.33, "+2/+1": 3.68, "+1/0": 3.76}}, "methods_agree_on": {"the_stablest_charge": true, "the_sign_from_its_crystal": true, "the_sign_from_the_free_atom": true}, "by_charge": {"0": {"mean_from_its_crystal_eV": {"r²SCAN": 2.08, "r²SCAN+rVV10": 2.0, "PBEsol": 1.98}, "mean_from_the_free_atom_eV": {"r²SCAN": -5.42, "r²SCAN+rVV10": -5.96, "PBEsol": -6.81, "HSE06": -4.54, "DD-PBE0": -4.63}, "r²SCAN_lowest_sites": {"cell 1": {"from_its_crystal_eV": 2.19, "the_same_in_VASP_6.6.1_eV": 2.21, "film's_bonds_changed": {"broken": {"Nb–O": 2}, "made": {"Nb–O": 1}}, "neighbours_Å": "O 2.00, O 2.03, O 2.05, O 2.07, O 2.10, O 2.10, Nb 2.52, Nb 2.52", "guest's_Bader_charge_e": 1.64, "cell's_moment_μB": 1.0, "atoms_within_3.6_Å_of_the_guest_xyz": "O -1.59 1.05 -0.58; O -0.78 -1.70 -0.78; O 0.56 1.87 0.60; O 0.93 0.57 -1.76; O -1.14 -0.59 1.66; O 1.60 -1.33 0.29; Nb 2.05 0.69 1.28; Nb -0.03 -2.21 1.22; Nb -1.17 2.82 0.27; Nb 2.75 -0.67 -1.49; O -1.50 1.83 2.22; O 3.26 0.64 -0.22; O 1.44 0.35 3.11; O -3.30 -0.81 -0.79; Nb 0.17 1.62 -3.11; O 1.60 -1.79 -2.66"}, "cell 2": {"from_its_crystal_eV": 1.97, "film's_bonds_changed": {"made": {"Nb–O": 1}}, "neighbours_Å": "O 2.02, O 2.05, O 2.06, O 2.08, O 2.09, Nb 2.50, Nb 2.56", "guest's_Bader_charge_e": 1.3, "cell's_moment_μB": 1.0, "guest's_Hirshfeld_moment_μB": 0.72, "highest_filled_level": {"over_the_film's_valence_edge_eV": 2.41, "share_on_the_guest": 0.46}, "atoms_within_3.6_Å_of_the_guest_xyz": "O -1.99 0.07 0.31; O 1.97 0.11 -0.54; O -0.25 -0.44 -1.99; O -0.34 1.89 -0.80; O 1.06 0.41 1.76; Nb -1.36 -1.67 1.28; Nb 1.14 -1.88 -1.30; O 1.16 -2.89 0.58; Nb -0.45 1.33 -2.88; O -0.23 -1.73 2.80; Nb 2.99 0.80 1.33; O -1.83 0.48 2.83; Nb 0.04 0.46 3.48; O 1.62 1.23 -2.90"}}}, "+1": {"mean_from_its_crystal_eV": {"r²SCAN": 0.78, "r²SCAN+rVV10": 0.72, "PBEsol": 0.71}, "mean_from_the_free_atom_eV": {"r²SCAN": -6.72, "r²SCAN+rVV10": -7.24, "PBEsol": -8.08, "HSE06": -6.05, "DD-PBE0": -6.12}, "r²SCAN_lowest_sites": {"cell 1": {"from_its_crystal_eV": 0.74, "the_same_in_VASP_6.6.1_eV": 0.76, "charge_correction_in_that_eV": 0.07, "film's_bonds_changed": {"broken": {"Nb–O": 3}, "made": {"Nb–O": 1}}, "neighbours_Å": "O 1.99, O 2.03, O 2.04, O 2.06, O 2.10, O 2.11, Nb 2.52, Nb 2.53", "guest's_Bader_charge_e": 1.65, "cell's_moment_μB": 0, "highest_filled_level": {"over_the_film's_valence_edge_eV": 2.19, "share_on_the_guest": 0.41}, "atoms_within_3.6_Å_of_the_guest_xyz": "O -1.60 1.05 -0.57; O -0.78 -1.70 -0.78; O 0.55 1.87 0.61; O 0.92 0.57 -1.76; O -1.13 -0.59 1.66; O 1.60 -1.34 0.31; Nb 2.05 0.70 1.29; Nb -0.03 -2.21 1.22; Nb -1.18 2.81 0.27; Nb 2.73 -0.69 -1.45; O -1.53 1.83 2.22; O 3.25 0.65 -0.22; O 1.44 0.36 3.11; O -3.30 -0.81 -0.81; Nb 0.16 1.62 -3.11; O 1.59 -1.78 -2.64"}, "cell 2": {"from_its_crystal_eV": 0.82, "charge_correction_in_that_eV": 0.07, "film's_bonds_changed": {"broken": {"Nb–O": 3}, "made": {"Nb–O": 5}}, "neighbours_Å": "O 2.02, O 2.02, O 2.05, O 2.08, O 2.08, O 2.11, Nb 2.54", "guest's_Bader_charge_e": 1.8, "cell's_moment_μB": 0, "highest_filled_level": {"over_the_film's_valence_edge_eV": 2.52, "share_on_the_guest": 0.4}, "atoms_within_3.6_Å_of_the_guest_xyz": "O -0.23 -1.02 1.73; O 1.80 -0.92 -0.01; O -1.95 0.52 0.35; O 0.71 1.84 0.66; O 0.22 0.45 -2.02; O -1.12 -1.56 -0.89; Nb -1.86 0.37 -1.70; Nb 0.03 0.90 2.49; O -0.17 -3.55 0.59"}}}, "+2": {"mean_from_its_crystal_eV": {"r²SCAN": -0.36, "r²SCAN+rVV10": -0.42, "PBEsol": -0.21}, "mean_from_the_free_atom_eV": {"r²SCAN": -7.86, "r²SCAN+rVV10": -8.38, "PBEsol": -9.0, "HSE06": -7.52, "DD-PBE0": -7.53}, "r²SCAN_lowest_sites": {"cell 1": {"from_its_crystal_eV": -0.25, "the_same_in_VASP_6.6.1_eV": -0.23, "charge_correction_in_that_eV": 0.21, "film's_bonds_changed": {"broken": {"Nb–O": 2}, "made": {"Nb–O": 1}}, "neighbours_Å": "O 1.98, O 2.00, O 2.00, O 2.04, O 2.06, O 2.12, Nb 2.56", "guest's_Bader_charge_e": 1.85, "cell's_moment_μB": 1.0, "guest's_Hirshfeld_moment_μB": 0.73, "highest_filled_level": {"over_the_film's_valence_edge_eV": 1.69, "share_on_the_guest": 0.37}, "atoms_within_3.6_Å_of_the_guest_xyz": "O -1.58 1.06 -0.55; O -0.77 -1.70 -0.74; O 0.58 1.81 0.62; O 0.93 0.55 -1.73; O -1.04 -0.58 1.68; O 1.65 -1.30 0.35; Nb 0.03 -2.25 1.22; Nb 2.13 0.73 1.36; Nb -1.17 2.83 0.29; Nb 2.79 -0.71 -1.44; O -1.48 1.84 2.23; O 3.24 0.67 -0.19; O 1.46 0.32 3.12; O -3.27 -0.80 -0.82; Nb 0.21 1.63 -3.09; O 1.64 -1.79 -2.61"}, "cell 2": {"from_its_crystal_eV": -0.47, "charge_correction_in_that_eV": 0.17, "film's_bonds_changed": {"broken": {"Nb–O": 3}, "made": {"Nb–O": 5}}, "neighbours_Å": "O 2.00, O 2.02, O 2.04, O 2.06, O 2.08, O 2.10, Nb 2.62", "guest's_Bader_charge_e": 1.93, "cell's_moment_μB": 1.0, "guest's_Hirshfeld_moment_μB": 0.76, "highest_filled_level": {"over_the_film's_valence_edge_eV": 1.81, "share_on_the_guest": 0.51}, "atoms_within_3.6_Å_of_the_guest_xyz": "O 1.79 -0.90 -0.01; O -0.23 -1.00 1.74; O -1.94 0.57 0.27; O 0.64 1.84 0.67; O -1.10 -1.52 -0.90; O 0.16 0.50 -2.04; Nb -1.88 0.38 -1.78; Nb 0.04 0.92 2.48; O -0.21 -3.51 0.60"}}}, "+3": {"mean_from_its_crystal_eV": {"r²SCAN": -1.04, "r²SCAN+rVV10": -1.09, "PBEsol": -0.66}, "mean_from_the_free_atom_eV": {"r²SCAN": -8.55, "r²SCAN+rVV10": -9.05, "PBEsol": -9.44, "HSE06": -8.54, "DD-PBE0": -8.46}, "r²SCAN_lowest_sites": {"cell 1": {"from_its_crystal_eV": -0.92, "the_same_in_VASP_6.6.1_eV": -0.91, "charge_correction_in_that_eV": 0.39, "film's_bonds_changed": {"broken": {"Nb–O": 3}, "made": {"Nb–O": 1}}, "neighbours_Å": "O 1.94, O 1.98, O 2.03, O 2.04, O 2.04, O 2.07, Nb 2.52", "guest's_Bader_charge_e": 2.08, "cell's_moment_μB": 2.0, "guest's_Hirshfeld_moment_μB": 1.44, "highest_filled_level": {"over_the_film's_valence_edge_eV": 1.52, "share_on_the_guest": 0.52}, "atoms_within_3.6_Å_of_the_guest_xyz": "O -1.51 1.11 -0.51; O -0.81 -1.66 -0.72; O 0.69 1.79 0.66; O -0.96 -0.53 1.72; O 0.95 0.58 -1.71; O 1.59 -1.29 0.30; Nb 0.06 -2.21 1.20; Nb -1.09 2.91 0.35; Nb 2.41 1.25 1.56; Nb 2.81 -0.66 -1.35; O -1.36 1.89 2.29; O 3.21 0.74 -0.04; O -3.23 -0.74 -0.89; Nb 0.26 1.71 -3.04; O 1.59 0.49 3.08; O 1.76 -1.73 -2.60"}, "cell 2": {"from_its_crystal_eV": -1.16, "charge_correction_in_that_eV": 0.34, "film's_bonds_changed": {"broken": {"Nb–O": 3}, "made": {"Nb–O": 5}}, "neighbours_Å": "O 2.01, O 2.01, O 2.01, O 2.02, O 2.02, O 2.07, Nb 2.58", "guest's_Bader_charge_e": 2.19, "cell's_moment_μB": 2.0, "guest's_Hirshfeld_moment_μB": 1.48, "highest_filled_level": {"over_the_film's_valence_edge_eV": 1.55, "share_on_the_guest": 0.53}, "atoms_within_3.6_Å_of_the_guest_xyz": "O 1.81 -0.87 0.02; O 0.60 1.63 1.01; O -0.09 -0.80 1.85; O -1.91 0.56 0.35; O 0.19 0.51 -1.95; O -1.10 -1.50 -0.90; Nb -1.91 0.40 -1.68; Nb 0.11 1.12 2.88; O -0.24 -3.37 0.74; Nb 0.13 -2.64 2.42"}}}, "+4": {"mean_from_its_crystal_eV": {"r²SCAN": -1.89, "r²SCAN+rVV10": -1.93, "PBEsol": -1.02}, "mean_from_the_free_atom_eV": {"r²SCAN": -9.39, "r²SCAN+rVV10": -9.89, "PBEsol": -9.81, "HSE06": -9.45, "DD-PBE0": -9.36}, "r²SCAN_lowest_sites": {"cell 1": {"from_its_crystal_eV": -1.3, "the_same_in_VASP_6.6.1_eV": -1.29, "charge_correction_in_that_eV": 0.65, "film's_bonds_changed": {"made": {"Nb–O": 1}}, "neighbours_Å": "O 2.00, O 2.01, O 2.02, O 2.03, O 2.04, O 2.08", "guest's_Bader_charge_e": 2.34, "cell's_moment_μB": 3.0, "guest's_Hirshfeld_moment_μB": 2.13, "highest_filled_level": {"over_the_film's_valence_edge_eV": 1.28, "share_on_the_guest": 0.52}, "atoms_within_3.6_Å_of_the_guest_xyz": "O -0.35 1.43 1.36; O 0.50 -1.59 1.13; O -2.01 0.00 -0.10; O 0.01 0.97 -1.78; O 1.85 0.74 0.43; O 0.39 -1.53 -1.37; O 1.24 -0.03 2.97; Nb 0.88 -0.49 -3.08; O -1.68 2.74 -0.58; O 2.43 0.15 -2.22; Nb 1.23 2.04 2.29; Nb 3.28 -0.02 -0.49; Nb -2.64 1.88 0.77; O -1.35 -0.83 -3.06; O 2.81 -1.95 -0.46; Nb 1.40 -3.19 -0.29; Nb -0.27 2.99 -1.86"}, "cell 2": {"from_its_crystal_eV": -2.48, "charge_correction_in_that_eV": 0.38, "film's_bonds_changed": {"broken": {"Nb–O": 17}, "made": {"Nb–O": 14}}, "neighbours_Å": "O 1.87, O 1.91, O 1.94, O 1.99, O 2.01", "guest's_Bader_charge_e": 2.44, "cell's_moment_μB": 3.0, "guest's_Hirshfeld_moment_μB": 1.93, "highest_filled_level": {"over_the_film's_valence_edge_eV": 1.81, "share_on_the_guest": 0.43}, "atoms_within_3.6_Å_of_the_guest_xyz": "O -1.85 0.04 -0.28; O 0.44 -1.82 -0.38; O 0.77 0.51 -1.71; O -0.13 -0.49 1.92; O 0.36 1.96 0.28; O 2.64 -0.54 1.50; Nb 0.80 2.58 -1.70; O -1.53 -2.66 1.32; O -1.21 2.20 -2.24; Nb -0.03 -3.37 0.54; O 1.05 1.48 3.02"}}}, "+5": {"mean_from_its_crystal_eV": {"r²SCAN": -3.04, "r²SCAN+rVV10": -3.05, "PBEsol": -2.32}, "mean_from_the_free_atom_eV": {"r²SCAN": -10.54, "r²SCAN+rVV10": -11.01, "PBEsol": -11.1, "HSE06": -10.85, "DD-PBE0": -10.72}, "r²SCAN_lowest_sites": {"cell 1": {"from_its_crystal_eV": -2.75, "the_same_in_VASP_6.6.1_eV": -2.65, "charge_correction_in_that_eV": 0.73, "film's_bonds_changed": {"broken": {"Nb–O": 11}, "made": {"Nb–O": 6}}, "neighbours_Å": "O 1.66, O 1.91, O 1.98, O 1.98, O 1.99", "guest's_Bader_charge_e": 2.55, "cell's_moment_μB": 0, "highest_filled_level": {"over_the_film's_valence_edge_eV": 2.18, "share_on_the_guest": 0.51}, "atoms_within_3.6_Å_of_the_guest_xyz": "O 1.64 -0.24 -0.08; O -0.88 -1.43 -0.91; O -0.30 1.33 1.44; O -1.05 -0.90 1.42; O -0.57 1.17 -1.50; O 1.24 2.80 -0.40; Nb -1.84 0.64 2.43; Nb -1.89 -2.59 0.17; O 0.67 -0.86 -3.02; Nb 0.33 0.92 -3.34; O 2.01 -2.94 -0.14"}, "cell 2": {"from_its_crystal_eV": -3.32, "charge_correction_in_that_eV": 0.69, "film's_bonds_changed": {"broken": {"Nb–O": 17}, "made": {"Nb–O": 14}}, "neighbours_Å": "O 1.79, O 1.85, O 1.89, O 1.96, O 1.98", "guest's_Bader_charge_e": 2.68, "cell's_moment_μB": 2.0, "guest's_Hirshfeld_moment_μB": 1.28, "highest_filled_level": {"over_the_film's_valence_edge_eV": 1.51, "share_on_the_guest": 0.44}, "atoms_within_3.6_Å_of_the_guest_xyz": "O -1.77 -0.01 -0.32; O 0.76 -1.67 -0.23; O 0.61 1.76 0.31; O 0.74 0.49 -1.75; O -0.08 -0.40 1.94; O -1.32 -2.62 1.27; Nb 0.92 2.57 -1.69; O 2.80 -0.57 1.57; O -1.10 2.26 -2.19; Nb 0.20 -3.36 0.58; O -2.87 -0.33 2.06; O 1.19 1.50 3.03; Nb -1.32 -1.50 2.99"}}}, "+6": {"mean_from_its_crystal_eV": {"r²SCAN": -3.8, "r²SCAN+rVV10": -3.8, "PBEsol": -3.07}, "mean_from_the_free_atom_eV": {"r²SCAN": -11.3, "r²SCAN+rVV10": -11.76, "PBEsol": -11.85, "HSE06": -11.71, "DD-PBE0": -11.58}, "r²SCAN_lowest_sites": {"cell 1": {"from_its_crystal_eV": -3.81, "the_same_in_VASP_6.6.1_eV": -3.7, "charge_correction_in_that_eV": 1.03, "film's_bonds_changed": {"broken": {"Nb–O": 11}, "made": {"Nb–O": 6}}, "neighbours_Å": "O 1.67, O 1.85, O 1.91, O 1.94, O 1.98", "guest's_Bader_charge_e": 2.79, "cell's_moment_μB": 1.0, "guest's_Hirshfeld_moment_μB": 0.67, "highest_filled_level": {"over_the_film's_valence_edge_eV": 1.33, "share_on_the_guest": 0.48}, "atoms_within_3.6_Å_of_the_guest_xyz": "O 1.65 -0.26 -0.04; O -0.81 -1.40 -0.89; O -0.48 1.18 -1.43; O -0.23 1.31 1.42; O -1.03 -0.92 1.42; Nb -1.80 0.63 2.46; O 1.34 2.80 -0.35; O 0.74 -0.83 -2.97; Nb -1.80 -2.64 0.29; Nb 0.45 0.94 -3.39"}, "cell 2": {"from_its_crystal_eV": -3.79, "charge_correction_in_that_eV": 0.96, "film's_bonds_changed": {"broken": {"Nb–O": 17}, "made": {"Nb–O": 14}}, "neighbours_Å": "O 1.71, O 1.85, O 1.89, O 1.90, O 1.91", "guest's_Bader_charge_e": 2.89, "cell's_moment_μB": 1.0, "guest's_Hirshfeld_moment_μB": 0.67, "highest_filled_level": {"over_the_film's_valence_edge_eV": 1.09, "share_on_the_guest": 0.49}, "lowest_empty_level": {"over_the_film's_valence_edge_eV": 2.15, "share_on_the_guest": 0.32}, "atoms_within_3.6_Å_of_the_guest_xyz": "O -1.67 0.02 -0.39; O 0.76 -1.67 -0.21; O 0.88 0.46 -1.62; O -0.04 -0.33 1.87; O 0.59 1.78 0.35; O -1.24 -2.62 1.34; Nb 0.98 2.58 -1.62; O -1.03 2.23 -2.15; O 2.87 -0.59 1.60; Nb 0.27 -3.38 0.62; O -2.78 -0.32 2.06; Nb -1.23 -1.50 3.02"}}}}, "doubts": ["Some of these results are doubtful; see the notes after them."], "notes_on_the_results": {"doubts": ["At charge 0 in cell 1, in r²SCAN, r²SCAN+rVV10, PBEsol, HSE06 and DD-PBE0, an electron lies in the film, away from the guest.", "At charge 0 in cell 1, the program questions the state or energy in HSE06 and DD-PBE0 (gap_may_close).", "At charge +4 in cell 2, in PBEsol, much of the spin lies in the film, away from the guest.", "At charge +5 in cell 1, the program questions the state or energy in DD-PBE0 (unconfirmed_nonmagnetic_state)."]}, "run_times": ["relaxations with a learned potential, and not DFT, 28 runs (106 atoms): 5 to 21 s each on one shared H100.", "relaxations at each charge, in r²SCAN at the searches' cutoff, in our DFT code, 2 runs (106 atoms): 367 to 417 s each on one H100.", "relaxations at each charge, in r²SCAN at the searches' cutoff, in our DFT code, 16 runs (106 atoms): 419 to 4,581 s each on 4 vCPUs (AMD EPYC 9755).", "single points in r²SCAN, then r²SCAN+rVV10, then PBEsol, with the search for lower states, in our DFT code, 16 runs (105 to 106 atoms): 90 to 778 s each on 8 vCPUs (AMD EPYC, AMD EPYC 9755, Intel Xeon).", "single points in HSE06, then DD-PBE0, with the search for lower states, in our DFT code, 2 runs (105 atoms): 14 to 19 s each on one H200.", "relaxations of the film with the guest taken out, in r²SCAN at the searches' cutoff, in our DFT code, 8 runs (105 atoms): 206 to 1,346 s each on 4 vCPUs (AMD EPYC 9755).", "single points in r²SCAN, with the search for lower states, in our DFT code, 8 runs (105 atoms): 160 to 641 s each on 8 vCPUs (AMD EPYC 9755).", "single points in HSE06, then DD-PBE0, with the search for lower states, in our DFT code, 14 runs (106 atoms): 27 to 72 s each on one H100.", "the free atom in r²SCAN, in our DFT code (1 atoms): 25 s on 8 vCPUs (AMD EPYC).", "the free atom in r²SCAN+rVV10, in our DFT code (1 atoms): 38 s on 8 vCPUs (AMD EPYC).", "the free atom in PBEsol, in our DFT code (1 atoms): 18 s on 8 vCPUs (AMD EPYC).", "the free atom in HSE06, in our DFT code (1 atoms): 29 s on 8 vCPUs (AMD EPYC).", "the free atom in DD-PBE0, in our DFT code (1 atoms): 51 s on 8 vCPUs (AMD EPYC 9755).", "the guest's own crystal, relaxed in r²SCAN, in our DFT code (2 atoms): 18 s on 8 vCPUs (AMD EPYC).", "the guest's own crystal, relaxed in r²SCAN+rVV10, in our DFT code (2 atoms): 19 s on 8 vCPUs (AMD EPYC).", "the guest's own crystal, relaxed in PBEsol, in our DFT code (2 atoms): 13 s on 8 vCPUs (AMD EPYC)."]}